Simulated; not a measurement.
{"property": "hyperfine couplings of a paramagnetic defect, as ESR and ENDOR would see them", "host": "α-quartz SiO₂", "formula": "SiO2", "defect": "C on a site of Si next to a vacancy of O", "symbol": "C_Si–v_O", "charge": -1, "spin_S": "1/2", "method": "Every coupling is calculated by DFT, and not measured, in the plane-wave PAW program VASP 6.6.1 (a patched build), with the tensors as in Szász, Hornos, Marsman and Gali (Phys. Rev. B 88, 075202). Each is under its method's name: the screened hybrid HSE06; DD-PBE0, an unscreened hybrid with a share of 1/ε∞ = 0.417 of exact exchange (with ε∞ from r²SCAN in our DFT code); the meta-GGA r²SCAN; or the GGA PBEsol. With less exact exchange a trapped carrier tends to spread further. The cell has 144 sites, on r²SCAN's lattice from our DFT code, with the Γ point alone, a cutoff of 400 eV and the PAW files C, O and Si_GW. The starting structure and the spin came from an earlier search over sites, shapes and spins, in r²SCAN and HSE06 in our DFT code. HSE06 relaxed it at that spin, aiming at forces under 0.05 eV/Å. Each method was then made self-consistent at that one structure and spin, from HSE06's orbitals. The contact term includes VASP's perturbative term for the core's polarisation at C and O, which VASP finds with a GGA's potential in every method. It leaves out the frozen core's polarisation at Si. The calculation is scalar-relativistic, with no spin–orbit coupling, and so has no g shift and no orbital term. It has no vibrations either. Nuclear spins, moments and abundances are from EasySpin's table, after Stone (IAEA INDC(NDS)-0658 and 0650).", "lab_check": "For nuclei other than transition-metal guests' own, the method passed its check against 73 measured couplings of 45 centres: HSE06's median error in a coupling's size was 7%, with 65 within 30%. DD-PBE0's was 7%, r²SCAN's 10% and PBEsol's 19%. HSE06's median error in 16 measured quadrupole couplings' sizes was 8%, and 58 of 71 centres had the point group of their source's model. Signs weren't checked, and many of the measured values were read from abstracts or from others' tables. Another 8 measured centres have no finished calculation.", "known_error": "In tests in HSE06 on a few centres, the largest coupling of the atom with the most spin changed by up to 7% in a cell twice as large (5 centres, in SiC, AlN, Si₃N₄ and HfO₂), by up to 3% with a higher cutoff and finer grids (9 centres), and by under 1% when relaxed further (10). In the first two of those tests, weaker couplings changed by up to 11% and 6%. All of those were at the Γ point. For five more centres in smaller cells of InGaZnO₄, In₂O₃ and ZnO, three of them at a mean-value point, the higher cutoff and finer grids changed none by over 4%. In narrower gaps the spin reaches further, and the errors are larger: for Se⁺ in Si, in PBEsol, 512 sites on a mesh changed the nearest Si's coupling by about 20%, and a weaker one by over a factor of two. Each PAW file was tested on a few small radicals or free ions, against all-electron X2C in PySCF in the same functional, with the coupling's operator by our own code. Each isotope below has VASP's error in a for the worst test with s-like spin, and for the worst with pure p or d spin, whose a comes from polarisation alone, where there was such a test. Those errors are percentages of the all-electron HSE06 value, and a positive one lies on the side away from zero. With p or d spin, much of r²SCAN's and PBEsol's difference from HSE06 in a is this error in the core's treatment, so b and the atoms' spins compare the functionals more fairly. The field gradients weren't tested in that way. Quadrupole couplings of B, Zn, Ga, Ge and In may be somewhat off. Searching 61 defects again, with three times the random moves, found a lower state at 7 of their 183 stable charges (4%).", "definitions": "Couplings are for H = S·A·I, with the state's whole spin S, and include the sign of the isotope's magnetic moment. The isotropic part a is the contact term. The axial part b is half of the dipolar principal value of largest size, so an axial tensor has a + 2b along its axis and a − b across it. At g = 2, 28.0 MHz splits a line by 1 mT. Vzz is the electric field gradient's principal value of largest size, and η is |Vxx − Vyy|/|Vzz|. In the methods other than HSE06, b and Vzz are from the principal values whose axes lie nearest to HSE06's. An atom's spin is the net spin, in electrons, of all the space that is nearer to it than to any other atom, so a vacancy's is shared among its neighbours. The parts by angular momentum are those within its PAW sphere, which misses much of a diffuse orbital and can take in some of a neighbour's. Places are in Å from the defect's middle. They and the axes are in the Cartesian frame of the primitive cell below. A small v is a vacancy.", "structure_in_HSE06": {"in_words": "One C lies 0.99 Å from a 4-fold site of Si, with 2 O at 1.35 to 1.38 Å and 1 Si at 1.87 Å. A 2-fold site of O is empty, 1.22 Å from the C. Of the host's other atoms, these have drawn together: O–Si from 3.53 to 1.88 Å.", "atoms_as_element_x_y_z_spin": ["C -0.45 -0.41 -0.04 0.69", "Si 1.06 -0.19 1.04 0.05", "O -1.61 -0.59 0.61 0.10", "O -0.49 -0.73 -1.39 0.07", "O 2.41 -0.34 0.18 0.00", "O 1.25 1.16 1.98 0.01", "O -2.32 1.39 -0.67 0.01", "Si -3.06 0.27 0.64 0.02", "O -3.19 1.40 1.82 0.00"]}, "spin_on_all_atoms_by_element": {"HSE06": {"C": 0.69, "O": 0.23, "Si": 0.08}, "DD-PBE0": {"C": 0.72, "O": 0.21, "Si": 0.07}, "r²SCAN": {"C": 0.69, "O": 0.23, "Si": 0.08}, "PBEsol": {"C": 0.63, "O": 0.27, "Si": 0.1}}, "isotopes": {"¹³C": {"I": "1/2", "γ/2π_MHz/T": 10.708, "natural_abundance_percent": 1.07, "tests_on_radicals": {"with s-like spin": {"all_electron_a_in_HSE06_MHz": 288, "VASP's_error_percent": {"HSE06": 1, "r²SCAN": 9, "PBEsol": 5}}, "with pure p spin": {"all_electron_a_in_HSE06_MHz": 83.2, "VASP's_error_percent": {"HSE06": 5, "r²SCAN": 40, "PBEsol": 19}}, "VASP's_error_in_b_in_HSE06_percent": 3}}, "²⁹Si": {"I": "1/2", "γ/2π_MHz/T": -8.465, "natural_abundance_percent": 4.6832, "tests_on_radicals": {"with s-like spin": {"all_electron_a_in_HSE06_MHz": -416, "VASP's_error_percent": {"HSE06": 1, "r²SCAN": -5, "PBEsol": 2}}, "with pure p spin": {"all_electron_a_in_HSE06_MHz": -145, "VASP's_error_percent": {"HSE06": 3, "r²SCAN": -15, "PBEsol": 8}}, "VASP's_error_in_b_in_HSE06_percent": -1}}, "¹⁷O": {"I": "5/2", "γ/2π_MHz/T": -5.774, "Q_barn": -0.0256, "natural_abundance_percent": 0.038, "tests_on_radicals": {"with s-like spin": {"all_electron_a_in_HSE06_MHz": -275, "VASP's_error_percent": {"HSE06": 3, "r²SCAN": 15, "PBEsol": 6}}, "with pure p spin": {"all_electron_a_in_HSE06_MHz": -58.8, "VASP's_error_percent": {"HSE06": 5, "r²SCAN": 69, "PBEsol": 19}}, "VASP's_error_in_b_in_HSE06_percent": 2}}}, "about_the_shells": "No symmetry was imposed on the runs. The approximate point group has those of the crystal's operations that keep the nearby atoms within 0.07 Å (0.2 Å in a flexible network, if its bonds match), and the main spins and their couplings within 15%, in HSE06 or on a mesh if one was run. Spins and tensors are averaged over it, since the supercell and its k-point often have less symmetry than the defect. Where they split like nuclei by more than that, the group found is too low. A shell is the nuclei of one element that lie about as far from the defect's middle and whose principal values match within about 5% of the largest, by symmetry or by chance. Its values are their mean, and its place, neighbours and axis are those of one of them. Only the defect's own atoms, those with the most spin and the most strongly coupled are given, and none that lies nearly as close to the defect's image in the next cell. The values are for one frozen structure, whose spin can be gathered on fewer atoms than ESR finds. A real centre that hops or tunnels between like distortions shows their average, and one on another of the host's sites may differ.", "approximate_point_group": "C1", "shells": [{"nucleus": "¹³C", "count": 1, "role": "the defect's own and the one with the most spin in HSE06", "place_Å": "-0.45 -0.41 -0.04", "neighbours": "2 O at 1.35 to 1.38 Å and 1 Si at 1.87 Å", "spin_on_each_atom": {"HSE06": 0.689, "DD-PBE0": 0.716, "r²SCAN": 0.693, "PBEsol": 0.634}, "spin_in_its_sphere_in_HSE06": {"s": 0.026, "p": 0.377}, "isotropic_a_MHz": {"HSE06": 94.7, "DD-PBE0": 116, "r²SCAN": 149, "PBEsol": 56.8}, "core's_part_of_a_in_HSE06_MHz": -87.6, "axial_b_MHz": {"HSE06": 74.3, "DD-PBE0": 76.4, "r²SCAN": 77.9, "PBEsol": 67.7}, "principal_values_in_HSE06_MHz": [243, 20.9, 20.0], "axis_of_b_in_HSE06": "-0.17 0.96 -0.24"}, {"nucleus": "²⁹Si", "count": 1, "place_Å": "-3.06 0.27 0.64", "from_the_nearest_atom_with_the_most_spin_Å": 2.79, "neighbours": "5 O at 1.64 to 1.88 Å", "spin_on_each_atom": {"HSE06": 0.017, "DD-PBE0": 0.016, "r²SCAN": 0.018, "PBEsol": 0.02}, "spin_in_its_sphere_in_HSE06": {"s": 0.008, "p": 0.009, "d": 0.002}, "isotropic_a_MHz": {"HSE06": -76.7, "DD-PBE0": -69.8, "r²SCAN": -80.9, "PBEsol": -91.1}, "axial_b_MHz": {"HSE06": -3.93, "DD-PBE0": -3.8, "r²SCAN": -3.95, "PBEsol": -4.1}, "principal_values_in_HSE06_MHz": [-84.6, -72.9, -72.7], "axis_of_b_in_HSE06": "0.96 -0.25 -0.11"}, {"nucleus": "²⁹Si", "count": 1, "place_Å": "1.06 -0.19 1.04", "from_the_nearest_atom_with_the_most_spin_Å": 1.87, "neighbours": "3 O at 1.61 to 1.65 Å and 1 C at 1.87 Å", "spin_on_each_atom": {"HSE06": 0.046, "DD-PBE0": 0.04, "r²SCAN": 0.041, "PBEsol": 0.057}, "spin_in_its_sphere_in_HSE06": {"s": -0.007, "p": 0.002, "d": 0.015}, "isotropic_a_MHz": {"HSE06": 67.0, "DD-PBE0": 77.6, "r²SCAN": 71.7, "PBEsol": 48.1}, "axial_b_MHz": {"HSE06": -5.6, "DD-PBE0": -5.47, "r²SCAN": -5.76, "PBEsol": -5.93}, "principal_values_in_HSE06_MHz": [75.2, 69.9, 55.8], "axis_of_b_in_HSE06": "0.13 0.98 0.13"}, {"nucleus": "¹⁷O", "count": 1, "place_Å": "-1.61 -0.59 0.61", "from_the_nearest_atom_with_the_most_spin_Å": 1.35, "neighbours": "1 C at 1.35 Å and 1 Si at 1.69 Å", "spin_on_each_atom": {"HSE06": 0.098, "DD-PBE0": 0.091, "r²SCAN": 0.094, "PBEsol": 0.11}, "spin_in_its_sphere_in_HSE06": {"s": 0.003, "p": 0.068}, "isotropic_a_MHz": {"HSE06": -29.0, "DD-PBE0": -29.4, "r²SCAN": -38.8, "PBEsol": -26.7}, "core's_part_of_a_in_HSE06_MHz": 12.4, "axial_b_MHz": {"HSE06": -18.4, "DD-PBE0": -18.1, "r²SCAN": -17.9, "PBEsol": -18.9}, "principal_values_in_HSE06_MHz": [-65.9, -11.7, -9.41], "axis_of_b_in_HSE06": "0.02 0.97 -0.23", "quadrupole_coupling_eQVzz/h_MHz": {"HSE06": -9.16, "DD-PBE0": -9.4, "r²SCAN": -9.03, "PBEsol": -8.56}, "η_in_HSE06": 0.3}, {"nucleus": "²⁹Si", "count": 1, "place_Å": "0.13 -1.94 -2.29", "from_the_nearest_atom_with_the_most_spin_Å": 2.78, "neighbours": "4 O at 1.60 to 1.64 Å", "spin_on_each_atom": {"HSE06": 0.015, "DD-PBE0": 0.014, "r²SCAN": 0.016, "PBEsol": 0.018}, "spin_in_its_sphere_in_HSE06": {"s": 0.006, "p": 0.008, "d": 0.002}, "isotropic_a_MHz": {"HSE06": -58.3, "DD-PBE0": -54.0, "r²SCAN": -60.7, "PBEsol": -66.6}, "axial_b_MHz": {"HSE06": -3.57, "DD-PBE0": -3.45, "r²SCAN": -3.61, "PBEsol": -3.79}, "principal_values_in_HSE06_MHz": [-65.5, -55.0, -54.5], "axis_of_b_in_HSE06": "-0.49 0.41 0.77"}, {"nucleus": "¹⁷O", "count": 1, "place_Å": "-0.49 -0.73 -1.39", "from_the_nearest_atom_with_the_most_spin_Å": 1.38, "neighbours": "1 C at 1.38 Å and 1 Si at 1.64 Å", "spin_on_each_atom": {"HSE06": 0.072, "DD-PBE0": 0.067, "r²SCAN": 0.072, "PBEsol": 0.082}, "spin_in_its_sphere_in_HSE06": {"s": 0.003, "p": 0.043}, "isotropic_a_MHz": {"HSE06": -25.1, "DD-PBE0": -25.3, "r²SCAN": -33.8, "PBEsol": -22.2}, "core's_part_of_a_in_HSE06_MHz": 8.09, "axial_b_MHz": {"HSE06": -12.8, "DD-PBE0": -12.5, "r²SCAN": -12.4, "PBEsol": -13.2}, "principal_values_in_HSE06_MHz": [-50.6, -12.9, -11.7], "axis_of_b_in_HSE06": "-0.15 0.90 -0.40", "quadrupole_coupling_eQVzz/h_MHz": {"HSE06": -9.72, "DD-PBE0": -9.92, "r²SCAN": -9.6, "PBEsol": -9.2}, "η_in_HSE06": 0.3}, {"nucleus": "¹⁷O", "count": 1, "place_Å": "1.06 -1.41 2.11", "from_the_nearest_atom_with_the_most_spin_Å": 2.81, "neighbours": "2 Si at 1.60 to 1.62 Å", "spin_on_each_atom": {"HSE06": 0.02, "DD-PBE0": 0.019, "r²SCAN": 0.021, "PBEsol": 0.023}, "spin_in_its_sphere_in_HSE06": {"s": 0.001, "p": 0.012}, "isotropic_a_MHz": {"HSE06": -10.9, "DD-PBE0": -10.9, "r²SCAN": -12.0, "PBEsol": -11.1}, "core's_part_of_a_in_HSE06_MHz": 2.06, "axial_b_MHz": {"HSE06": -3.11, "DD-PBE0": -3.02, "r²SCAN": -3.45, "PBEsol": -3.31}, "principal_values_in_HSE06_MHz": [-17.1, -7.84, -7.66], "axis_of_b_in_HSE06": "0.49 0.04 0.87", "quadrupole_coupling_eQVzz/h_MHz": {"HSE06": -5.03, "DD-PBE0": -5.13, "r²SCAN": -4.77, "PBEsol": -4.75}, "η_in_HSE06": 0.34}, {"nucleus": "¹⁷O", "count": 1, "place_Å": "1.25 1.16 1.98", "from_the_nearest_atom_with_the_most_spin_Å": 3.08, "neighbours": "2 Si at 1.62 to 1.65 Å", "spin_on_each_atom": {"HSE06": 0.009, "DD-PBE0": 0.008, "r²SCAN": 0.009, "PBEsol": 0.011}, "spin_in_its_sphere_in_HSE06": {"s": 0.001, "p": 0.003}, "isotropic_a_MHz": {"HSE06": -8.03, "DD-PBE0": -6.69, "r²SCAN": -9.12, "PBEsol": -11.1}, "core's_part_of_a_in_HSE06_MHz": 0.44, "axial_b_MHz": {"HSE06": -0.96, "DD-PBE0": -0.91, "r²SCAN": -1.09, "PBEsol": -1.06}, "principal_values_in_HSE06_MHz": [-9.96, -7.17, -6.97], "axis_of_b_in_HSE06": "0.54 -0.06 0.84", "quadrupole_coupling_eQVzz/h_MHz": {"HSE06": -6.32, "DD-PBE0": -6.43, "r²SCAN": -6.08, "PBEsol": -6.0}, "η_in_HSE06": 0.13}], "agreement_between_methods": {"about": "Each is against HSE06. The overlap is 1 − Σ|s − s′|/Σ(|s| + |s′|) over all atoms, and is 1 where their spins are the same. The counts and the mean are over the shells above that have a principal value of 5 MHz or more in HSE06, and the mean is of the changes' sizes, in the principal value whose axis lies nearest to that of HSE06's largest.", "DD-PBE0": {"overlap_of_the_atoms'_spins": 0.97, "shells_with_the_same_sign_of_a": "8 of 8", "same_strongest_shell": true, "mean_change_in_the_largest_principal_value_percent": 7}, "r²SCAN": {"overlap_of_the_atoms'_spins": 0.99, "shells_with_the_same_sign_of_a": "8 of 8", "same_strongest_shell": true, "mean_change_in_the_largest_principal_value_percent": 12}, "PBEsol": {"overlap_of_the_atoms'_spins": 0.94, "shells_with_the_same_sign_of_a": "8 of 8", "same_strongest_shell": true, "mean_change_in_the_largest_principal_value_percent": 15}}, "host_crystal": {"space_group": "P3_221", "primitive_cell_Å": ["4.9192 0.0000 0.0000", "-2.4596 4.2602 0.0000", "0.0000 0.0000 5.4160"], "supercell_matrix": [[-2, 1, 0], [-2, -3, 0], [2, 1, 2]], "nearest_image_Å": 13}, "run_times": ["a rough start in PBEsol or PBEsol+U, an HSE06 relaxation, and the couplings in HSE06 and then in the three other methods, in VASP (143 atoms): 3,945 s on 16 vCPUs (AMD EPYC)."]}